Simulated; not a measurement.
{"formula": "BiTeI", "space_group": "P2_1/m", "property": "point defect", "of": {"defect": "F on Te's site"}, "method": {"name": "r²SCAN+rVV10 supercell at one k-point, searched from several starting structures in PBEsol, corrected for its size, and set against HSE06's band edges", "program": "VASP 6.6.1, with our DFT code for the band edges and the permittivity, and pydefect 0.10.1 for the correction"}, "notes": ["Charges from +1 to −1 were calculated, in a supercell of 48 atoms whose images lie 13.5 Å apart. There, at one mean-value k-point, away from Γ, VASP relaxed eleven defect structures with PBEsol, and then, with r²SCAN+rVV10, the best at each charge that the defect held. A relaxation stops, often at its first step in the second functional, once it is predicted to gain under 4 meV more in the first or 8 meV in the second, and that gain is counted. One that runs out of steps may have up to 50 meV left. The size correction (after Kumagai and Oba) uses a static permittivity of 8 to 36 by axis.", "Only the nearest neighbours are listed, so longer bonds may be left out.", "The remaining notes are on the crystal's structure and ground state.", "Without spin–orbit coupling, the gap in r²SCAN+rVV10 of a compound of Pb, Bi or Po can be far wider than the real one, as it is in PbTe and Bi₂Te₃.", "With spin–orbit coupling a gap in r²SCAN+rVV10 is usually too narrow, so it needn't be nearer the real one than the gap without."], "caution": "Some of these results are doubtful; see the notes after them.", "values": {"host_band_gap_eV": 1.73, "stable_charges": [1, -1], "further_charges_may_be_stable": true, "transition_levels": [{"charges": "+1/-1", "above_valence_band_eV": 1.15, "below_conduction_band_eV": 0.57}], "formation_energy_with_fermi_level_at_valence_band_top_eV": {"+1": 0.1, "-1": 2.4}, "formation_energy_with_fermi_level_in_mid_gap_eV": 0.96, "growth_for_these_energies": {"chemical_potentials_from_elements_at_0_K_eV": {"F": -3.55, "Te": -0.42}, "in_equilibrium_with": ["solid Bi₂Te₃ from the Materials Project", "solid BiF₃ from the Materials Project", "solid Bi₄Te₃ from the Materials Project"]}}, "structure": {"cell": {"a": 6.97, "b": 4.36, "c": 7.677, "beta": 90.81}, "sites": [["Bi", "2e", 0.0129, 0.25, 0.2288], ["Te", "2e", 0.7359, 0.25, 0.9208], ["I", "2e", 0.273, 0.25, 0.5887]], "relaxed_in": "r²SCAN+rVV10", "starting_structure": "a calculated one from the Alexandria database"}, "ground_state": {"method": "r²SCAN+rVV10", "program": "our DFT code", "energy_above_hull_meV_per_atom": 10, "magnetic_order": "none"}, "notes_on_the_results": {"notes": ["Aligned by the mean electrostatic potential, HSE06's valence-band top lies 0.19 eV below r²SCAN+rVV10's, and its conduction-band bottom 0.08 eV above r²SCAN+rVV10's, whose gap is 1.46 eV with the supercell's settings. These values leave out spin–orbit coupling, which narrows the ground state's gap by 1.02 eV. Unless it is said below, a deep level stays put while those edges move, so its depth changes by that edge's shift.", "The level (+1/−1) takes more than one electron at once, but there the charge 0 lies 0.07 eV higher with its electron self-trapped (and its self-interaction taken out), so near that a negative U isn't shown.", "At a charge of +1, it has 3 Bi at 2.45 to 2.54 Å, where Te had 3 Bi at 3.03 Å, and lies 1.1 Å off the site. At a charge of −1, it has 2 Bi at 2.18 to 2.59 Å, where Te had 3 Bi at 3.03 Å (of which 1 Bi is now 3.40 Å away), and lies 1.2 Å off the site.", "By these energies the crystal can't form from I₂ at 1000 K and 1 bar (−1.06 eV for I), so the growth that needs the least of that gas is taken, whether or not it is the best.", "The following capture's numbers are only for information, and aren't settled, since one of its two states is never stable. At a charge of 0 the defect can capture a hole from the valence-band top, which frees 1.22 eV. The atoms then move, by 7.4 amu^½ Å in mass-weighted distance, and give 0.53 eV to phonons, so the emission peaks at 0.69 eV. Of that relaxation, 0.09 eV is the correction for the cell's size, mostly for the ions' polarisation beyond it. The motion and its forces are only those within the cell. By the forces that set off that motion, the phonons' mean energy is 11 meV, and so the Huang–Rhys factor is 49. That makes the band 0.18 eV wide at half its height in the cold, and 0.39 eV at 300 K. The two states' parabolas cross 0.22 eV up, which is the classical barrier to capture without light. Any error in HSE06's gap passes into these energies. This capture is at the level (+1/0), 1.22 eV above the valence-band top and 0.51 eV below the conduction-band bottom. That isn't among the levels above, since the state at a charge of 0 misses being stable by 0.07 eV where it comes nearest. In that state the electron traps itself. 54% of its orbital is on one Bi, with 12% on one I nearby. The Bi's bond to F, of 2.51 Å, lengthens by 0.40 Å, its 2 bonds to Te, of 3.03 to 3.07 Å, shorten by between 0.00 and 0.08 Å, and its 3 bonds to I, of 3.04 to 3.32 Å, change by between −0.04 and +0.42 Å. The Bi moves 0.25 Å relative to those neighbours.", "With the Fermi level at the valence-band top, the formation energy is 1.32 eV at a charge of 0. By these runs that charge is never stable.", "The remaining notes are on the crystal's structure and ground state.", "The crystal lies 10 meV per atom above another structure of this formula, one from the Materials Project in space group P3m1."], "on_the_method": {"known_error": "Twenty donors' levels were 0.15 eV from measured ones on average, but the seven deeper than 0.1 eV were 0.4 off and the worst 1.4; formation energies were 0.5 eV off for Schottky and Frenkel pairs, nearly all in halides, and a like calculation of neutral oxygen vacancies was 0.8 eV off."}}, "run_times": {"this_property": ["Our DFT code, r²SCAN single point, 2 runs (6 atoms): 10 s (48 k-points) and 14 s (168 k-points) on 4 vCPUs (Intel Xeon).", "Our DFT code, r²SCAN single point with band energies, 4 runs (6 atoms): from 11 s (105 k-points, bands at 4 k-points) to 26 s (48 k-points, bands at 95 k-points) on 4 vCPUs (Intel Xeon), summing to 65 s.", "Our DFT code, HSE06 single point with band energies (6 atoms, 48 k-points, bands at 5 k-points): 60 s on 16 vCPUs (AMD EPYC).", "Our DFT code, r²SCAN DFPT Γ-point phonons, permittivity and Born charges with their ground state (6 atoms, 72 k-points, 270-point k-mesh for the density and further k-points of its own for the field's response): 55 s on 16 vCPUs (AMD EPYC).", "pydefect, finite-size charge corrections, 16 runs: 3 to 5 s each on 4 vCPUs (AMD EPYC), summing to 64 s.", "Its runs, timed or not, include those on the perfect crystal, and any on an element, but not those behind its hull of competing phases."]}}